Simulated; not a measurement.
{"formula": "CsNbO3", "space_group": "P-1", "property": "relaxed structure and formation energy", "method": {"name": "r²SCAN", "program": "dft", "known_error": "On oxides and halides in our tests, it missed measured formation enthalpies by 0.07 eV per atom and volumes by 1% on average. Its competing phases and elements may have used any of our builds. Put on one zero, their energies agreed within 0.13 meV per atom in nine of ten, but about one magnetic run in fifty ended in another state."}, "notes": ["A learned potential took the relaxation's first steps, and DFT finished it. No distortion of lower symmetry was looked for, except any that an order of spins or orbitals brings, so the crystal may be unstable against one.", "The hull is built from a list of measured and predicted phases of these elements, in the same method. Most of those were relaxed by a learned potential and then loosely by DFT, which in a few left the potential's cell as it was.", "In our tests the cohesive energies of 22 transition metals missed by 0.4 eV per atom on average, and a compound carries its elements' errors in proportion.", "A label such as Cs1 counts that element's sites, in the structure's order.", "The formation energy is relative to bcc Cs, bcc Nb and O₂ molecules.", "In a wide-gap oxide of Ti, V, Nb, Ta, Mo or W, the gap in r²SCAN is typically 0 to 15% below the measured edge of absorption, by our tests."], "caution": "Some of these results are doubtful; see the notes after them.", "values": {"formation_energy_eV_per_atom": -2.729, "energy_above_hull_meV_per_atom": 0, "cohesive_energy_eV_per_atom": 5.86, "band_gap_eV": 3.92, "gap_is_direct": false, "least_direct_gap_eV": 3.95, "density_g_per_cm3": 4.76, "volume_Å3_per_atom": 19.12, "magnetic_order": "none", "dimensions_of_bonding": 3, "is_polar": false, "nearest_neighbours_Å": {"Nb–O": 1.78, "Cs–O": 2.93}, "neighbours": {"Cs1": "6 O (2 at 2.93, 2 at 2.94 and 2 at 3.27 Å)", "Cs2": "10 O (4 at 3.00 to 3.10 and 6 at 3.56 to 3.98 Å) [4 more O at 4.29 to 4.35 Å]", "Cs3": "8 O at 2.98 to 3.58 Å", "Nb1 and Nb2": "6 O (5 at 1.78 to 2.08 and 1 at 2.40 to 2.49 Å) [NbO₆ octahedron, uneven bonds, angles 72 to 106°]", "O1 and O6": "1 Nb at 1.78 to 1.79 Å and 4 Cs (3 at 2.93 to 3.15 and 1 at 3.56 to 3.98 Å)", "O2": "2 Nb at 1.91 and 2.04 Å (115° apart) and 2 Cs at 2.94 and 3.27 Å", "O3": "4 Nb (2 at 2.07 to 2.08 and 2 at 2.40 to 2.49 Å, the nearest two 159° apart)", "O4": "2 Nb at 1.96 and 1.98 Å (122° apart) and 2 Cs at 3.00 and 3.40 Å", "O5": "2 Nb at 1.92 and 2.07 Å (112° apart) and 3 Cs (1 at 3.20, 1 at 3.27 and 1 at 3.58 Å)"}, "shortest_distances_of_other_pairs_Å": {"Nb–Nb": 3.31, "Cs–Cs": 3.61, "Cs–Nb": 3.77}, "lowest_mixture_of_other_formulas": [{"formula": "Cs2Nb4O11", "space_group": "Pnna", "share_of_atoms": 0.68, "formation_energy_eV_per_atom": -2.846, "structure_is_from": "the Materials Project"}, {"formula": "Cs3NbO4", "space_group": "Pnma", "share_of_atoms": 0.32, "formation_energy_eV_per_atom": -2.375, "structure_is_from": "Alexandria"}], "energy_above_that_mixture_meV_per_atom": -34}, "measured": ["Measured on CsNbO3 (P21/c): volume 18.67 Å³/atom (diffraction)."], "structure": {"cell": {"a": 5.137, "b": 8.896, "c": 9.268, "alpha": 114.55, "beta": 93.46, "gamma": 94.09}, "sites": [["Cs", "1a", 0, 0, 0], ["Cs", "1b", 0, 0, 0.5], ["Cs", "2i", 0.4159, 0.7098, 0.1022], ["Nb", "2i", 0.0271, 0.5062, 0.3178], ["Nb", "2i", 0.4973, 0.7072, 0.6372], ["O", "2i", 0.0946, 0.4086, 0.8133], ["O", "2i", 0.212, 0.7113, 0.7613], ["O", "2i", 0.238, 0.4284, 0.5107], ["O", "2i", 0.2793, 0.701, 0.4533], ["O", "2i", 0.2961, 0.3732, 0.2142], ["O", "2i", 0.368, 0.0799, 0.2827]], "relaxed_in": "r²SCAN", "before_relaxation": {"source": "a guess, made by putting other elements into another crystal's structure, and relaxing or resizing it with learned potentials", "space_group": "P-1", "cell": {"a": 5.126, "b": 8.848, "c": 9.294, "alpha": 114.46, "beta": 93.72, "gamma": 94.39}, "sites": [["Cs", "1a", 0, 0, 0], ["Cs", "1b", 0, 0, 0.5], ["Cs", "2i", 0.417, 0.71, 0.103], ["Nb", "2i", 0.0262, 0.5079, 0.3186], ["Nb", "2i", 0.499, 0.7066, 0.6379], ["O", "2i", 0.0945, 0.4043, 0.8113], ["O", "2i", 0.2135, 0.711, 0.7617], ["O", "2i", 0.2378, 0.4281, 0.5103], ["O", "2i", 0.2809, 0.7029, 0.4549], ["O", "2i", 0.2954, 0.3756, 0.215], ["O", "2i", 0.3631, 0.0794, 0.2818]]}}, "notes_on_the_results": {"notes": ["Through its 6 O, each Nb shares edges with 4 Nb, and a corner with 1 Nb (Nb–O–Nb 159°). That count leaves out Cs.", "Another structure of this formula, a measured one (COD 1527809) in space group P2_1/c, lies 3 meV per atom below the crystal, which counts as a tie, and has nearly the same volume.", "The relaxed crystal is itself among the listed phases, one built by analogy with a form of RbNbO₃.", "No moments survive from a start with parallel spins.", "The band gap is indirect, from the zone-boundary point k = (0, 0.5, −0.5) to Γ. The least direct gap lies at Γ. Here k is in the reciprocal axes of the conventional cell."]}, "run_times": {"relaxation_and_ground_state": ["The learned potential PET-MAD, first guess at the structure, which DFT may not use (20 atoms): 16 s on 4 vCPUs (AMD EPYC).", "r²SCAN single point, 2 runs (20 atoms): 16 s (112 k-points) and 22 s (36 k-points, spin-polarised) on 16 vCPUs (Intel Xeon).", "r²SCAN relaxation (20 atoms, 36 k-points, 6 steps): 15 s on 16 vCPUs (Intel Xeon).", "r²SCAN single point with band energies, 2 runs (20 atoms, 36 k-points): 10 s (bands at 29 k-points) and 41 s (bands at 112 k-points) on 16 vCPUs (Intel Xeon).", "Together these used 29 vCPU-minutes."]}}